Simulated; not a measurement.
{"formula": "LaAlO3", "space_group": "R-3c", "property": "a dopant's or impurity's charge states, levels and formation energy", "of": {"defect": "Pb on Al's site"}, "series": ["Guests on Al's site in LaAlO3 (R-3c)", "Pb on Al's site in different crystals"], "results": {"r²SCAN": {"method": {"name": "r²SCAN supercell at one k-point, searched from several starting structures in PBEsol, corrected for its size, and set against HSE06's band edges, with the energies of the states that are stable or nearly so from a larger supercell of 200 atoms", "program": "VASP 6.6.1 for the supercells and the alignment of the band edges, and our DFT code for the host's permittivities, gap in HSE06 and competing phases, with our own scripts for the search, the relaxations and the size correction", "known_error": "As it's run here, 16 levels of single donors were 0.12 eV from measured ones on average, or 39% of their mean depth. It gave no value for 4 more, which may be the harder ones. The tests of the method as it's run here weren't blind: the calculation, and our rules for which values count, were refined after results on those cases had been seen, though nothing was fitted to them. With earlier builds and no larger supercell, a blind test missed our pass mark on 20 donors, whose depths were 0.15 eV from measured ones on average (75% of the mean depth). Formation energies were checked only for 8 interstitial 3d metals in Si, and were 0.43 eV (16%) from measured ones on average, and mostly too low.", "formation_energies": "They are VASP's, all lowered by 0.17 eV, which is our DFT code's difference from it on single points at a charge of +1, each with its own elements. That is because VASP's PAW files here are lighter."}, "values": {"host_band_gap_in_HSE06_eV": 5.32, "stable_charges": [1, -1], "transition_levels": [{"charges": "+1/-1", "above_valence_band_eV": 3.91, "below_conduction_band_eV": 1.41}], "formation_energy_with_fermi_level_at_valence_band_top_eV": {"+1": 0.49, "0": 4.77, "-1": 8.31}, "formation_energy_with_fermi_level_in_mid_gap_eV": 3.15, "growth_for_these_energies": {"favours_the_defect": "most", "chemical_potentials_from_elements_at_0_K_eV": {"Pb": -1.48, "Al": -7.22}, "in_equilibrium_with": ["O₂ gas at 1000 K and 1 bar", "solid Pb₄La₂O₇", "solid La₂O₃ from the Materials Project"]}, "capture_of_a_carrier": {"charge_before": -1, "captures": "hole", "zero_phonon_line_eV": 3.54, "relaxation_energy_eV": 1.15, "mean_phonon_energy_meV": 54, "huang_rhys_factor": 21.3, "classical_barrier_to_nonradiative_capture_eV": 1.24, "emission_peak_if_radiative_eV": 2.39, "emission_width_at_300_K_eV": 0.67}}, "bader_charges": {"method": "Bader's partition of r²SCAN's density in our DFT code, on VASP's structures and spins, in units of e. They are usually much smaller than formal charges.", "by_the_cell's_charge": {"+1": {"guest": 2.25, "atom_that_it_replaces": 2.6, "nearest_neighbours": [{"element": "O", "count": 6, "mean_charge": -1.42, "in_the_perfect_crystal": -1.58}]}, "−1": {"guest": 1.33, "atom_that_it_replaces": 2.6, "nearest_neighbours": [{"element": "O", "count": 6, "mean_charge": -1.46, "in_the_perfect_crystal": -1.58}]}}}, "second_code": {"method": "Our DFT code repeated the stable states in r²SCAN as single points on VASP's structures and spins, with its own PAW files and its own energies of the elements. It then searched each for a lower electronic state, with the spin free and the atoms held. The structures, the band edges, any change in a larger supercell and any hydrogen-like estimate are taken from the first calculation, so those aren't checked.", "levels_above_valence_band": {"(+1/−1)": {"VASP_eV": 3.91, "dft_eV": 3.94, "difference_as_percent_of_the_gap": 0.6}}, "formation_energy_from_the_elements_in_mid_gap": {"VASP_eV": 9.06, "dft_eV": 8.89, "difference_as_percent": -1.9}, "search_by_charge": {"+1": "It found no state more than 0.05 eV lower.", "−1": "It found no state more than 0.05 eV lower."}}, "g0w0": {"method": "Our DFT code ran G₀W₀ from r²SCAN, without spin–orbit coupling, on the host's own cell, with a k-mesh of 3×3×3, and on the defect's closed shells, with the supercell's 80 sites and one k-point. A closed shell's quasiparticle gives the level with the atoms held, and our own code corrects that for the cell's size, taking its charge as a point. VASP's energy of the relaxation that follows is added where an electron leaves, and subtracted where one arrives. A level that takes several electrons at once is the mean of its steps. These levels weren't converged in the cell's size or checked against measurements, and a d or f level can depend strongly on the functional from which G₀W₀ starts.", "host's_gap_eV": 5.89, "levels": {"(+1/−1)": {"r²SCAN's_level_as_percent_of_HSE06's_gap": 73, "G₀W₀'s_level_above_its_valence_band_eV": 4.03, "as_percent_of_its_gap": 68, "steps": [{"from_charge": 1, "to_charge": 0, "G₀W₀'s_level_with_the_atoms_held_eV": 5.93, "r²SCAN's_relaxation_energy_in_the_first_supercell_eV": 1.34, "change_in_a_larger_supercell_eV": -0.13}, {"from_charge": -1, "to_charge": 0, "G₀W₀'s_level_with_the_atoms_held_eV": 2.66, "r²SCAN's_relaxation_energy_in_the_first_supercell_eV": 1.18, "change_in_a_larger_supercell_eV": -0.24}]}}}}, "HSE06": {"method": {"name": "HSE06 supercell at one k-point, with the atoms relaxed from where r²SCAN left them after a search in PBEsol, and corrected for its size, with r²SCAN's changes of energy in a larger supercell of 200 atoms", "program": "Our DFT code, after the semilocal runs in VASP 6.6.1, with our own scripts for the search, the relaxations and the size correction", "known_error": "As it's run here, 19 levels of single donors were 0.10 eV from measured ones on average, or 32% of their mean depth. It gave no value for 1 more, which may be the harder ones. The tests of the method as it's run here weren't blind: the calculation, and our rules for which values count, were refined after results on those cases had been seen, though nothing was fitted to them. With an earlier build of VASP, no larger supercell and the atoms held, a blind test missed our pass mark on 20 donors, whose depths were 0.13 eV from measured ones on average (59% of the mean depth)."}, "values": {"host_band_gap_eV": 5.48, "stable_charges": [1, -1], "transition_levels": [{"charges": "+1/-1", "above_valence_band_eV": 3.92, "below_conduction_band_eV": 1.56}]}}, "DD-RSH-CAM": {"method": {"name": "DD-RSH-CAM supercell at one k-point, with the atoms relaxed from where r²SCAN left them after a search in PBEsol, and corrected for its size, with r²SCAN's changes of energy in a larger supercell of 200 atoms", "program": "Our DFT code, after the semilocal runs in VASP 6.6.1, with our own scripts for the search, the relaxations and the size correction", "known_error": "As it's run here, 20 levels of single donors were 0.15 eV from measured ones on average, or 50% of their mean depth, and mostly too deep. The tests of the method as it's run here weren't blind: the calculation, and our rules for which values count, were refined after results on those cases had been seen, though nothing was fitted to them. With an earlier build of VASP, no larger supercell and the atoms held, a blind test missed our pass mark on 17 donors, whose depths were 0.19 eV from measured ones on average (79% of the mean depth)."}, "values": {"host_band_gap_eV": 6.42, "stable_charges": [1, -1], "transition_levels": [{"charges": "+1/-1", "above_valence_band_eV": 4.72, "below_conduction_band_eV": 1.69}]}}}, "agreement": "The functionals r²SCAN, HSE06 and DD-RSH-CAM agree that this defect can turn positive (a donor level) or negative (an acceptor level), and that it is stable at a charge of +1 and −1. A level counts here however deep it is, and needn't dope the crystal. The one level that can be compared is (+1/−1): r²SCAN, HSE06 and DD-RSH-CAM put it 73%, 72% and 74% of the way up their gaps, and differ by 2% of the gap. These results aren't independent: the hybrids start from r²SCAN's structures and spins, or from each other's, and try no other charge, and r²SCAN takes HSE06's band edges.", "formation_energy_from_the_elements_in_mid_gap": {"about": "The guest comes from its element at 0 K, and any atom that it replaces returns to its own, so no compound limits their chemical potentials. The Fermi level is in the middle of HSE06's gap, and each method has its own lowest charge there. The elements have r²SCAN's structures and magnetic orders in each method, but for weak moments and moves worth under 0.05 eV, and any change that r²SCAN found in a larger supercell is added in each. Unless it's noted otherwise, the r²SCAN and rev-vdW-DF2 values are VASP's, shifted by our DFT code's difference from it on single points in r²SCAN. The HSE06 value comes from the same code and supercells as its levels, with no dispersion forces. The rev-vdW-DF2 value comes from single points in VASP on r²SCAN's structures and spins, at each charge within 0.5 eV of the lowest in r²SCAN. HSE06's and rev-vdW-DF2's formation energies haven't been checked against measurements.", "r²SCAN": {"program": "VASP, shifted towards our DFT code", "charge": 1, "energy_eV": 8.89}, "HSE06": {"program": "our DFT code", "charge": 1, "energy_eV": 8.92, "by_charge_with_fermi_level_at_valence_band_top_eV": {"+1": 6.18, "−1": 14.02}}, "rev-vdW-DF2": {"program": "VASP, shifted towards our DFT code", "charge": 1, "energy_eV": 8.96}, "agreement": {"on_the_sign": "they agree", "spread_eV": 0.07, "spread_as_percent_of_the_mean_size": 1}}, "explaining_quantities": {"about": "These are for the first supercell, and the charges that came out stable, except those whose energy is only an estimate. Each functional relaxes from the last one's structure, and stops once it's predicted to gain under 8 meV more (16 in r²SCAN, after its first step), so distances may be a few hundredths of an Å off its own minimum, or still the last one's. One k-point can split bonds that should be equal, by as much as 6% for a soft centre in a narrow gap, and so a splitting of that size doesn't show a real distortion. A guest's move off its site may be false too. Orbitals are Kohn–Sham ones at the supercell's one k-point, which misses the band edges, and count from that functional's own valence-band top with no correction for the cell's charge, so they aren't transition levels. The nearest atoms needn't all be bonded.", "host_band_edges_on_r²SCAN's_structure_with_the_mean_potentials_aligned": {"r²SCAN": {"valence_band_top_eV": 0.0, "conduction_band_bottom_eV": 4.39}, "HSE06": {"valence_band_top_eV": -0.78, "conduction_band_bottom_eV": 4.54}}, "host_static_permittivity_in_r²SCAN_principal_values": [26.1, 26.1, 29.2], "r²SCAN": {"moments_and_shares": "within VASP's atomic spheres", "nearest_atoms_of_the_replaced_atom_Å": {"O": [1.9, 1.9, 1.9, 1.9, 1.9, 1.9]}, "by_charge": {"+1": {"nearest_atoms_Å": {"O": [2.07, 2.07, 2.07, 2.07, 2.07, 2.07]}, "guest_off_its_site_Å": 0.0, "largest_move_of_a_host_atom_Å": 0.25, "the_cell's_moment_μB": 0, "highest_filled_orbital": {"eV": -0.1, "percent_on_the_guest": 0}, "lowest_empty_orbital": {"eV": 4.37, "percent_on_the_guest": 38}}, "-1": {"nearest_atoms_Å": {"O": [2.22, 2.23, 2.23, 2.29, 2.3, 2.3]}, "guest_off_its_site_Å": 0.36, "largest_move_of_a_host_atom_Å": 0.7, "the_cell's_moment_μB": 0, "highest_filled_orbital": {"eV": 2.38, "percent_on_the_guest": 27}, "lowest_empty_orbital": {"eV": 4.94, "percent_on_the_guest": 1}}}}, "HSE06": {"moments_and_shares": "Hirshfeld's and Voronoi's, in our DFT code", "nearest_atoms_of_the_replaced_atom_Å": {"O": [1.9, 1.9, 1.91, 1.91, 1.91, 1.91]}, "by_charge": {"+1": {"nearest_atoms_Å": {"O": [2.06, 2.06, 2.06, 2.06, 2.06, 2.06]}, "guest_off_its_site_Å": 0.0, "largest_move_of_a_host_atom_Å": 0.23, "the_cell's_moment_μB": 0, "highest_filled_orbital": {"eV": -0.1, "percent_on_the_guest": 0}, "lowest_empty_orbital": {"eV": 5.66, "percent_on_the_guest": 31}}, "-1": {"nearest_atoms_Å": {"O": [2.22, 2.23, 2.23, 2.29, 2.3, 2.3]}, "guest_off_its_site_Å": 0.36, "largest_move_of_a_host_atom_Å": 0.69, "the_cell's_moment_μB": 0, "highest_filled_orbital": {"eV": 2.67, "percent_on_the_guest": 26}, "lowest_empty_orbital": {"eV": 6.12, "percent_on_the_guest": 2}}}}, "DD-RSH-CAM": {"moments_and_shares": "Hirshfeld's and Voronoi's, in our DFT code", "nearest_atoms_of_the_replaced_atom_Å": {"O": [1.9, 1.9, 1.9, 1.9, 1.91, 1.91]}, "by_charge": {"+1": {"nearest_atoms_Å": {"O": [2.06, 2.06, 2.06, 2.06, 2.06, 2.06]}, "guest_off_its_site_Å": 0.0, "largest_move_of_a_host_atom_Å": 0.22, "the_cell's_moment_μB": 0, "highest_filled_orbital": {"eV": -0.1, "percent_on_the_guest": 0}, "lowest_empty_orbital": {"eV": 6.88, "percent_on_the_guest": 31}}, "-1": {"nearest_atoms_Å": {"O": [2.22, 2.23, 2.23, 2.29, 2.29, 2.29]}, "guest_off_its_site_Å": 0.35, "largest_move_of_a_host_atom_Å": 0.68, "the_cell's_moment_μB": 0, "highest_filled_orbital": {"eV": 2.99, "percent_on_the_guest": 29}, "lowest_empty_orbital": {"eV": 7.16, "percent_on_the_guest": 1}}}}}, "structure": {"host": {"relaxed_in": "r²SCAN", "relaxed_by": "our DFT code", "cell": {"a": 5.369, "c": 13.111}, "sites": [["La", "6a", 0, 0, 0.25], ["Al", "6b", 0, 0, 0], ["O", "18e", 0.47, 0, 0.25]], "starting_structure": "a measured one from the Crystallography Open Database"}, "defect_in_r²SCAN": {"supercell_vectors_Å": [[-5.369, 3.1, 8.74], [-5.369, -3.1, -8.74], [0.0, -6.199, 8.74]], "the_16_nearest_atoms_from_the_guest_by_charge_Å": {"+1": [["O", 1.61, 0.52, -1.19], ["O", -1.27, 1.13, -1.18], ["O", 1.26, -1.13, 1.18], ["O", -1.61, -0.52, 1.19], ["O", 0.36, 1.68, 1.16], ["O", -0.36, -1.68, -1.16], ["La", 0.0, 0.0, -3.35], ["La", 0.0, 0.0, 3.35], ["La", 2.8, 1.59, 1.11], ["La", 0.02, 3.22, -1.11], ["La", -2.8, -1.59, -1.11], ["La", 2.78, -1.63, -1.11], ["La", -2.79, 1.63, 1.1], ["La", -0.02, -3.22, 1.12], ["Al", 0.01, 3.14, 2.22], ["Al", 2.73, 1.56, -2.22]], "-1": [["O", -1.54, 1.51, -0.55], ["O", -0.58, -2.08, -0.56], ["O", 2.09, 0.57, -0.54], ["O", 1.24, -1.08, 1.6], ["O", -1.56, -0.54, 1.59], ["O", 0.29, 1.63, 1.6], ["La", -0.01, 0.0, -3.12], ["La", 2.78, -1.61, -0.72], ["La", 0.0, 3.23, -0.71], ["La", -2.82, -1.59, -0.71], ["La", 2.7, 1.57, 1.47], ["La", -0.02, -3.13, 1.48], ["La", -2.72, 1.57, 1.47], ["La", -0.01, 0.0, 3.55], ["Al", 2.77, 1.57, -1.84], ["Al", -0.05, -3.19, -1.84]]}}}, "notes": {"on all the methods": ["Charges from +1 to −1 were calculated, in a supercell of 80 atoms whose images lie 10.7 Å apart. There, at one mean-value k-point, away from Γ, VASP relaxed 38 defect structures with PBEsol, and then, with r²SCAN, the best at each charge that the defect held. A relaxation stops, often at its first step in the second functional, once it is predicted to gain under 4 meV more in the first or 8 meV in the second (16 after its first step), and that gain is counted. One that runs out of steps may have up to 50 meV left. The size correction (after Kumagai and Oba) uses a static permittivity of 26 to 29 by axis. Of the structures in PBEsol, 28 began from random distortions, at charges of +1, 0 and −1. Where PBEsol left other forms near the best there, the lowest few were relaxed in r²SCAN too. That stage found no clearly lower state that is counted.", "Spin–orbit coupling is left out, and could move a level in the 6p shell of Pb by half an eV or more, though hardly one in its 6s shell. Much of the conduction-band bottom lies on La, whose 4f levels r²SCAN misplaces, so the defect's levels are less sure than usual.", "Only the nearest neighbours are listed, so longer bonds may be left out.", "Every value leaves out spin–orbit coupling, which in r²SCAN hardly changes the host's gap.", "The host was relaxed with its symmetry kept. On a coarser k-mesh that both codes took, VASP's gap with the supercell's PAW files differs from our DFT code's in HSE06 by +0.005 eV (+0.1%), and in DD-RSH-CAM by +0.012 eV (+0.2%).", "DD-RSH-CAM's share of exact exchange comes from the electronic permittivity in r²SCAN, and wasn't made self-consistent. Fitted to the screening in the random-phase approximation on r²SCAN's bands, its inverse range is 1.53 Å⁻¹.", "The search can still miss a lower structure. In 91 settled defects of a random sample, twelve further random starting structures at each charge that they held lowered the least energy at some Fermi level by over 0.1 eV in 11, in r²SCAN's first supercell. The median of those falls was 0.4 eV (17% of the gap), and the largest 1.9 eV. Counting unstable charges too, 27 of 424 states fell by over 0.1 eV. This record's values include no such further random structures.", "To scale any error here, 0.1 eV is 1.9% of this crystal's gap in HSE06. The tests and other runs of ours that the methods' notes cite mostly used earlier builds of the programs."], "on r²SCAN": ["Aligned by the mean electrostatic potential, HSE06's valence-band top lies 0.78 eV below r²SCAN's, and its conduction-band bottom 0.14 eV above r²SCAN's, whose gap is 4.39 eV with the supercell's settings. Unless it is said below, a deep level stays put while those edges move, so its depth changes by that edge's shift.", "With r²SCAN, VASP also relaxed the states that are stable or nearly so in a larger supercell, of 200 atoms whose images lie 14.2 Å apart, and corrected them likewise. That changed their energies by −0.03 eV at +1, −0.16 eV at 0 and −0.40 eV at −1. The results include those changes, while the structures are the first cell's. Any other charge takes the change of the nearest one that was repeated. Counting from the valence-band top, the first cell alone gave (+1/−1) at 4.09 eV. A still larger cell might move (+1/−1) by up to as much again, either way.", "The level (+1/−1) takes more than one electron at once (negative U), and there the charge 0 lies 0.37 eV higher.", "At a charge of +1, it has 6 O at 2.07 Å, where Al had 6 O at 1.90 Å. At a charge of −1, it has 6 O at 2.22 to 2.30 Å, where Al had 6 O at 1.90 Å, and lies 0.4 Å off the site, and 3 O atoms have moved 0.7 Å away from the defect's site.", "At a charge of −1 the defect can capture a hole from the valence-band top, which frees 3.54 eV. The atoms then move, by 4.0 amu^½ Å in mass-weighted distance, and give 1.15 eV to phonons, so the emission peaks at 2.39 eV. That relaxation includes its change of −0.02 eV from the first supercell to the larger one in r²SCAN, since that cell changed the two charges' energies unequally. Of the first supercell's 1.17 eV, 0.38 eV is the correction for the cell's size, mostly for the ions' polarisation beyond it. The motion and its forces are only those within the cell. By the forces that set off that motion, the phonons' mean energy is 54 meV, and so the Huang–Rhys factor is 21. That makes the band 0.59 eV wide at half its height in the cold, and 0.67 eV at 300 K. The two states' parabolas cross 1.2 eV up, which is the classical barrier to capture without light. Any error in HSE06's gap passes into these energies. This capture is at the level (0/−1), 3.54 eV above the valence-band top and 1.78 eV below the conduction-band bottom. That isn't among the levels above, since the state at a charge of 0 misses being stable by 0.37 eV where it comes nearest. In that state, with one unpaired electron and 74% of the atoms' spin on one Pb and three O, it has 6 O at 2.15 to 2.19 Å, where Al had 6 O at 1.90 Å. Stiff modes rule the phonons' mean energy, so the Huang–Rhys factor is a lower bound. The hole is taken from its band's edge, though by this method it first traps itself in this crystal, by 0.36 eV, which would lower the zero-phonon line by as much. In our tests of an earlier version of this method in GaN, emission peaks were 0.15 to 0.9 eV too low, or 4 to 26% of its gap.", "O₂ is taken as no richer than at 1000 K and 1 bar, and all else is at 0 K.", "HSE06 often makes so wide a gap too narrow, by a few tenths of an eV or, in the widest, by over 2 eV, so levels may lie further from one edge or both than is given, and one just inside the true gap may be missed. The edges' error also passes into the formation energies of charged states, and of those with a shallow or localised carrier.", "The chemical potentials rest on energies at 0 K in r²SCAN, by our DFT code, of the elements, the host and any competing phases, each relaxed within its symmetry and searched for lower magnetic states in small cells. Those phases were picked from lists of known and predicted crystals by earlier calculations and learned potentials' estimates, so one may have been missed. Unmeasured cells that seem to be only the host with a little of the guest weren't counted."], "on HSE06": ["Our DFT code then relaxed the perfect cell and three of the defect's structures in HSE06, on the same lattice. The perfect cell's atoms moved by up to 0.03 Å, which gained 0.03 eV, and the defect's structures were given the same moves beforehand. The valence-band top and the gap of 5.48 eV are HSE06's by our DFT code for the crystal's own cell, whose atoms were relaxed likewise, but on a k-mesh and with its symmetry kept. That widened the gap by 0.16 eV.", "At each structure's end our DFT code searched for a lower electronic state, with the net spin free. The atoms were held in that search, so it can miss a state that is lower only once they have moved. For the states that count it found none more than 0.03 eV lower.", "With r²SCAN, VASP also relaxed the states that are stable or nearly so in a larger supercell, of 200 atoms whose images lie 14.2 Å apart, and corrected them likewise. That changed their energies by −0.03 eV at +1, −0.16 eV at 0 and −0.40 eV at −1. HSE06 wasn't run in that cell, and its energies at those charges are given the same changes. A still larger cell might move a level by up to as much again, either way. Any other charge takes the change of the nearest one that was repeated.", "As the Fermi level rises through the gap, the defect's charge goes from +1 to −1. (+1/−1) lies 3.92 eV above the valence-band top and 1.56 eV below the conduction-band bottom. It takes more than one electron at once (negative U), and there the charge 0 lies 0.42 eV higher.", "Counting from the valence-band top, the study from r²SCAN's energies, in HSE06's gap of 5.32 eV on r²SCAN's structure, has (+1/−1) at 3.91 eV.", "At a charge of +1, it has 6 O at 2.06 Å, where Al had 6 O at 1.91 Å. At a charge of −1, it has 6 O at 2.22 to 2.30 Å, where Al had 6 O at 1.91 Å, and lies 0.4 Å off the site.", "The defect's own relaxation in HSE06 gained 0.02 eV at +1, 0.03 eV at 0 and 0.03 eV at −1.", "The following capture's numbers are only for information, and aren't settled, since one of its two states isn't counted as stable. At a charge of −1 the defect can capture a hole from the valence-band top, which frees 3.50 eV. The atoms then move, by 4.2 amu^½ Å in mass-weighted distance, and give 1.30 eV to phonons, so the emission peaks at 2.20 eV. Of that relaxation, 0.39 eV is the correction for the cell's size, mostly for the ions' polarisation beyond it. The motion and its forces are only those within the cell. By the forces that set off that motion, the phonons' mean energy is 57 meV, and so the Huang–Rhys factor is 23. That makes the band 0.64 eV wide at half its height in the cold, and 0.72 eV at 300 K. The two states' parabolas cross 0.93 eV up, which is the classical barrier to capture without light. Any error in HSE06's gap passes into these energies. This capture is at the level (0/−1), 3.50 eV above the valence-band top and 1.98 eV below the conduction-band bottom. That isn't among the levels above, since the state at a charge of 0 misses being stable by 0.42 eV where it comes nearest. In that state, with one unpaired electron and 70% of the atoms' spin on one Pb and three O, it has 6 O at 2.15 to 2.18 Å, where Al had 6 O at 1.91 Å.", "HSE06 often makes so wide a gap too narrow, by a few tenths of an eV or, in the widest, by over 2 eV, so levels may lie further from one edge or both than is given, and one just inside the true gap may be missed."], "on DD-RSH-CAM": ["Our DFT code then relaxed the perfect cell and three of the defect's structures in DD-RSH-CAM, on the same lattice. The perfect cell's atoms moved by up to 0.02 Å, which gained 0.02 eV, and the defect's structures were given the same moves beforehand. The valence-band top and the gap of 6.42 eV are DD-RSH-CAM's by our DFT code for the crystal's own cell, whose atoms were relaxed likewise, but on a k-mesh and with its symmetry kept. That widened the gap by 0.10 eV. DD-RSH-CAM's share of exact exchange falls from 100% at short range to 23% at long range, which is the inverse of the crystal's electronic permittivity, and is half way between at 0.3 Å.", "At each structure's end our DFT code searched for a lower electronic state, with the net spin free. The atoms were held in that search, so it can miss a state that is lower only once they have moved. For the states that count it found none more than 0.03 eV lower.", "With r²SCAN, VASP also relaxed the states that are stable or nearly so in a larger supercell, of 200 atoms whose images lie 14.2 Å apart, and corrected them likewise. That changed their energies by −0.03 eV at +1, −0.16 eV at 0 and −0.40 eV at −1. DD-RSH-CAM wasn't run in that cell, and its energies at those charges are given the same changes. A still larger cell might move a level by up to as much again, either way. Any other charge takes the change of the nearest one that was repeated.", "As the Fermi level rises through the gap, the defect's charge goes from +1 to −1. (+1/−1) lies 4.72 eV above the valence-band top and 1.69 eV below the conduction-band bottom. It takes more than one electron at once (negative U), and there the charge 0 lies 0.42 eV higher.", "Counting from the valence-band top, the study from r²SCAN's energies, in HSE06's gap of 5.3 eV, has (+1/−1) at 3.91 eV. That puts (+1/−1) 1.41 eV below HSE06's conduction-band bottom.", "At a charge of +1, it has 6 O at 2.06 Å, where Al had 6 O at 1.90 Å. At a charge of −1, it has 6 O at 2.22 to 2.29 Å, where Al had 6 O at 1.90 Å, and lies 0.3 Å off the site.", "The defect's own relaxation in DD-RSH-CAM gained 0.03 eV at +1, 0.04 eV at 0 and 0.04 eV at −1.", "The following capture's numbers are only for information, and aren't settled, since one of its two states isn't counted as stable. At a charge of −1 the defect can capture a hole from the valence-band top, which frees 4.31 eV. The atoms then move, by 4.1 amu^½ Å in mass-weighted distance, and give 1.35 eV to phonons, so the emission peaks at 2.96 eV. Of that relaxation, 0.39 eV is the correction for the cell's size, mostly for the ions' polarisation beyond it. The motion and its forces are only those within the cell. By the forces that set off that motion, the phonons' mean energy is 59 meV, and so the Huang–Rhys factor is 23. That makes the band 0.67 eV wide at half its height in the cold, and 0.74 eV at 300 K. The two states' parabolas cross 1.6 eV up, which is the classical barrier to capture without light. Any error in DD-RSH-CAM's gap passes into these energies. This capture is at the level (0/−1), 4.31 eV above the valence-band top and 2.11 eV below the conduction-band bottom. That isn't among the levels above, since the state at a charge of 0 misses being stable by 0.42 eV where it comes nearest. In that state, with one unpaired electron and 73% of the atoms' spin on one Pb and three O, it has 6 O at 2.15 to 2.17 Å, where Al had 6 O at 1.90 Å.", "In our tests on oxides of Zn, Cd or main-group metals, DD-RSH-CAM's gap was usually wider than the measured one, in nine of them by 0.7 eV on average. So this gap may be too wide, and levels may lie nearer one edge or both than is given."]}, "run_times": ["HSE06 single point, with a search for lower states, in our DFT code, 2 runs (80 atoms): 240 to 522 s each on 8 vCPUs (AMD EPYC, Intel Xeon).", "HSE06 relaxation, with a search for lower states, in our DFT code, 4 runs (80 atoms): 300 to 1,651 s each on 8 vCPUs (AMD EPYC, Intel Xeon).", "HSE06 band edges of the host in our DFT code (10 atoms): 9 s on 16 vCPUs (AMD EPYC).", "HSE06 relaxation of the host's own cell in our DFT code (10 atoms): 35 s on 8 vCPUs (Intel Xeon).", "HSE06 band edges of the host in our DFT code (10 atoms): 36 s on 8 vCPUs (Intel Xeon).", "DD-RSH-CAM single point, with a search for lower states, in our DFT code, 2 runs (80 atoms): 349 to 640 s each on 8 vCPUs (AMD EPYC, Intel Xeon).", "DD-RSH-CAM relaxation, with a search for lower states, in our DFT code, 4 runs (80 atoms): 354 to 2,002 s each on 8 vCPUs (AMD EPYC, Intel Xeon).", "DD-RSH-CAM band edges of the host in our DFT code (10 atoms): 19 s on 16 vCPUs (AMD EPYC).", "DD-RSH-CAM relaxation of the host's own cell in our DFT code (10 atoms): 54 s on 8 vCPUs (Intel Xeon).", "DD-RSH-CAM band edges of the host in our DFT code (10 atoms): 38 s on 8 vCPUs (AMD EPYC).", "HSE06 single point of a reference in our DFT code, 2 runs (1 atoms): 11 to 18 s each on 8 vCPUs (AMD EPYC).", "r²SCAN single point, with a search for lower states, in our DFT code, 3 runs (80 atoms): 42 to 99 s each on 8 vCPUs (AMD EPYC, Intel Xeon).", "r²SCAN single point of a reference in our DFT code, 2 runs (1 atoms): 3 to 4 s each on 8 vCPUs (AMD EPYC).", "G₀W₀ of the host in our DFT code (10 atoms): 23 s on 16 vCPUs (Intel Xeon).", "G₀W₀ of a doped supercell in our DFT code, 2 runs (80 atoms): 80 to 247 s each on 16 vCPUs (AMD EPYC)."]}